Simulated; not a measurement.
{"formula": "La2MnPt3Ga4", "space_group": "P-4m2", "property": "altermagnetism and spin splitting", "method": {"name": "r²SCAN", "program": "dft", "known_error": "Its classing of a given order agreed with a second analysis for all 137 antiferromagnets in our tests, so it is as sure as the calculated order and structure."}, "notes": ["In the calculated order, spins are opposed in half of the Mn–Mn pairs at 4.27 Å and in all at 6.04 Å. The real crystal's pattern can be another.", "The values leave out spin–orbit coupling.", "The remaining notes are on the crystal's structure and ground state.", "r²SCAN can give a metal moments that are too large, or that the real one lacks, and can choose the wrong order."], "values": {"is_altermagnet": false, "largest_spin_moment_within_a_sphere_μB": 3.87}, "structure": {"cell": {"a": 4.274, "c": 10.754}, "sites": [["La", "2g", 0, 0.5, 0.2557], ["Mn", "1a", 0, 0, 0], ["Pt", "1b", 0.5, 0.5, 0], ["Pt", "2g", 0, 0.5, 0.6297], ["Ga", "1c", 0.5, 0.5, 0.5], ["Ga", "1d", 0, 0, 0.5], ["Ga", "2g", 0, 0.5, 0.8645]], "relaxed_in": "r²SCAN", "starting_structure": "a calculated one from the Alexandria database"}, "ground_state": {"method": "r²SCAN", "program": "dft", "energy_above_hull_meV_per_atom": 23, "magnetic_order": "antiferromagnetic"}, "notes_on_the_results": {"notes": ["It isn't an altermagnet, since a translation takes one spin's atoms to the other's, which makes the two spins' bands the same at every k-point. None of the orders that were searched is one."]}}